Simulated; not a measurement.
{"formula": "LaScAu4Zn2", "space_group": "R-3m", "property": "plasma frequency and Fermi velocity", "method": {"name": "r²SCAN", "program": "The DFT code and BoltzTraP2 26.3.1", "known_error": "In our tests on 28 metals, its plasma frequencies missed the measured ones by 13% in the median and were mostly too high, most of all in the magnets Fe and FeSn, at 1.7 and 2.6 times the measured."}, "notes": ["BoltzTraP2 interpolated the bands from 1008 irreducible k-points. The sums over the Fermi surface are at 300 K, without spin–orbit coupling. The plasma frequency is Drude's, unscreened. All electrons are taken to have one mean free path λ, which isn't calculated. Correlations that make electrons heavier are left out."], "structure": {"cell": {"a": 4.541, "c": 26.764}, "sites": [["La", "3a", 0, 0, 0], ["Sc", "3b", 0, 0, 0.5], ["Au", "6c", 0, 0, 0.124], ["Au", "6c", 0, 0, 0.3966], ["Zn", "6c", 0, 0, 0.2359]], "relaxed_in": "r²SCAN", "starting_structure": "a calculated one from the Alexandria database"}, "values": {"plasma_frequency_eV": 4.78, "rms_fermi_velocity_1e5_m_per_s": 5.46, "resistivity_times_mean_free_path_1e-16_ohm_m2": 13.1, "lowest_plasma_frequency_eV": 3.2, "highest_plasma_frequency_eV": 5.4, "resistivity_times_mean_free_path_along_best_axis_1e-16_ohm_m2": 10.6, "resistivity_times_mean_free_path_along_worst_axis_1e-16_ohm_m2": 24.8}, "ground_state": {"method": "r²SCAN", "program": "dft", "energy_above_hull_meV_per_atom": 66, "magnetic_order": "none"}, "notes_on_the_results": {"notes": ["The plasma frequency is 5.40 eV in the ab plane and 3.20 along c, with a root mean square of 4.78. On their own k-mesh, these sums have 0.58 states per eV and atom at the Fermi level.", "The resistivity times λ is 10.6 × 10⁻¹⁶ Ω m² in the ab plane and 24.8 along c, with a harmonic mean of 13.1."]}, "run_times": {"this_property": ["r²SCAN single point with band energies (8 atoms, 338 k-points, bands at 58 k-points): 16 s on 4 vCPUs (AMD EPYC).", "r²SCAN single point with band energies, 6 runs (8 atoms, 338 k-points): from 9 s (bands at 144 k-points) to 22 s (bands at 320 k-points) on 16 vCPUs (AMD EPYC), summing to 89 s.", "BoltzTraP2, band interpolation and Boltzmann transport, 4 runs (8 atoms, 5 bands): from 5 s (58 irreducible k-points) to 9 s (1,008 irreducible k-points) on 4 vCPUs (AMD EPYC), summing to 27 s.", "Together these used 27 vCPU-minutes."]}}